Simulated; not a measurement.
{"formula": "HfCo2", "space_group": "Fd-3m", "property": "Raman spectrum", "method": {"name": "harmonic modes at Γ, from force constants by displacements in r²SCAN", "program": "The DFT code, with our own scripts for the modes and their symmetries", "known_error": "In our tests on 8 metals, half of 23 measured Raman lines were met within 2.1%, but three were 13 to 15% off."}, "notes": ["The lines' areas aren't calculated.", "Scattering by magnons is left out.", "The k-points can move a metal's low modes far: in our tests a denser mesh raised one by half in one metal, and made a large imaginary one real in another.", "The values leave out spin–orbit coupling.", "The remaining notes are on the crystal's structure and ground state.", "r²SCAN puts the magnetic metals Cr, Fe and Co too low in energy beside many of their compounds, so one that has been made can seem unstable, most of all where that element is among its competing phases.", "r²SCAN can give a metal moments that are too large, or that the real one lacks, and can choose the wrong order."], "caution": "Some of these results are doubtful; see the notes after them.", "values": {"lines_allowed_by_symmetry": 1, "strongest_line_cm-1": 137, "strongest_line_percent_of_area": null, "strongest_line_efficiency_1e-9_per_cm_per_sr": null, "total_efficiency_1e-9_per_cm_per_sr": null, "lines": [{"frequency_cm-1": 137, "symmetry": "T2g", "kinetic_energy_and_motion": "Hf 100%"}], "optical_modes_by_where_symmetry_allows_them": {"Raman": "T2g", "infrared": "2T1u", "neither Raman nor infrared": "A2u + Eu + T2u"}}, "structure": {"origin_choice": 2, "cell": {"a": 6.89}, "sites": [["Hf", "8a", 0.125, 0.125, 0.125], ["Co", "16d", 0.5, 0.5, 0.5]], "relaxed_in": "r²SCAN", "starting_structure": "a measured one from the Crystallography Open Database"}, "ground_state": {"method": "r²SCAN", "program": "dft", "energy_above_hull_meV_per_atom": 22, "magnetic_order": "ferromagnetic"}, "notes_on_the_results": {"notes": ["In r²SCAN the crystal has no gap, so any laser would be in resonance.", "A separate calculation of its harmonic spectrum, by frozen waves, found no imaginary mode at its own wavevectors.", "The remaining notes are on the crystal's structure and ground state.", "Learned potentials relaxed some other structures of this formula and put them higher, and DFT didn't calculate them, so one may still be lower."]}, "run_times": {"this_property": ["r²SCAN finite-difference Γ-point phonons with their ground state (6 atoms, 10×10×10 k-mesh, spin-polarised): 97 s on 16 vCPUs (AMD EPYC)."]}}